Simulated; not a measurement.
{"formula": "Gd2Mo3O12", "space_group": "P-42_1m", "property": "surface energy and band edges", "of": {"face": "(1 0 1)", "termination": "O, with O at 0.19 Å and O at 0.48 Å beneath it as cut"}, "method": {"name": "r²SCAN on a slab, with HSE06 for the band edges that are marked so", "program": "dft", "known_error": "Magnets with a gap are untested, and on ten faces of other crystals ionisation energies were on average 0.8 eV too low in r²SCAN and 0.4 eV off in HSE06, and up to 1.7 and 1.1 too low."}, "notes": ["The slab was started in the crystal's magnetic order, and no other was tried at the face.", "The band edges are the crystal's own, and leave out the face's states in the gap.", "The moments are sizes, for each element's outermost atoms, however deep those lie. Each is within a sphere whose radius is about 0.4 of its atom's shortest bond, so a change in that bond at the face changes the value by that alone.", "The cut breaks 8.3 Gd–O (2.27 to 2.44 Å) bonds per nm², for the two new faces together.", "The slab's atoms weren't shaken in DFT, so any distortion that orders the orbitals at the face may have been missed. In our tests with a U on six faces whose ions have a choice of orbitals, shaking lowered two surface energies, by 12 and 23%.", "The slab is bare and stoichiometric. A learned potential (PET-OMat, with Tb for Gd) chose its cut and starting positions, from which r²SCAN relaxed it, with its middle held. A reconstruction may have been missed.", "The remaining notes are on the crystal's structure and ground state.", "A real form can lie above another if it is made at high pressure or temperature. DFT can also misrank two forms, as r²SCAN puts rutile above anatase, and hcp Co above bcc.", "In a wide-gap oxide of Ti, V, Nb, Ta, Mo or W, the gap in r²SCAN is typically 0 to 15% below the measured edge of absorption, by our tests.", "r²SCAN can choose the wrong magnetic order, or give one to a crystal that really has none."], "caution": "The crystal's structure or ground state is in some doubt; see the notes after the results.", "values": {"surface_energy_J_per_m2": 0.51, "ionisation_energy_eV": 7.67, "electron_affinity_eV": 3.64, "ionisation_energy_hse06_eV": 8.43, "electron_affinity_hse06_eV": 3.34, "gap_at_face_eV": 3.67, "filled_surface_states_above_valence_top_eV": 0.36, "tensile_surface_stress_averaged_over_directions_N_per_m": 0.7, "outer_atoms_move_out_from_slab_middle_A": {"O": -0.37}, "moment_within_spheres_of_topmost_atoms_μB": {"Gd": 6.82}, "their_moment_within_spheres_in_the_crystal_μB": {"Gd": 6.86}}, "structure": {"cell": {"a": 7.437, "c": 10.67}, "sites": [["Gd", "4e", 0.1875, 0.6875, 0.2615], ["Mo", "2a", 0, 0, 0], ["Mo", "4e", 0.2076, 0.7076, 0.6445], ["O", "4e", 0.1952, 0.6952, 0.4807], ["O", "4e", 0.3726, 0.8726, 0.6899], ["O", "8f", 0.0019, 0.2255, 0.7038], ["O", "8f", 0.0404, 0.8113, 0.0958]], "relaxed_in": "r²SCAN", "starting_structure": "a calculated one from the Materials Project", "slab": {"atoms": 102, "thickness_A": 18.3, "surface_cell": {"a": 7.44, "b": 13.01, "gamma": 90.0}}}, "ground_state": {"method": "r²SCAN", "program": "dft", "energy_above_hull_meV_per_atom": 10, "magnetic_order": "antiferromagnetic", "kind_of_order_is_decided_in_this_method": false}, "notes_on_the_results": {"notes": ["The remaining notes are on the crystal's structure and ground state.", "The crystal lies 10 meV per atom above another structure of this formula, a measured one (COD 4002087) in space group C2/c.", "The magnetic order is undecided, since the lowest states are too close to rank with confidence."]}, "run_times": {"this_property": ["The learned potential PET-OMat, first guess at the structure, which DFT may not use (34 atoms): 10 s on 4 vCPUs (AMD EPYC).", "The learned potential PET-OMat, screening and relaxations of candidate slabs, 4 runs: from 1.8 min (at most 96 atoms, 1 face) to 9.4 min (at most 200 atoms, 8 faces) on 16 vCPUs, summing to 18 min.", "r²SCAN relaxation in a fixed cell, 6 runs (spin-polarised, cell with vacuum): from 57 s (34 atoms, 9 k-points, 7 steps) to 10 min (170 atoms, 3 k-points, 8 steps) on 16 vCPUs (AMD EPYC), summing to 23 min.", "r²SCAN single point, 11 runs (spin-polarised): from 29 s (34 atoms, 9 k-points, cell with vacuum) to 3.5 min (170 atoms, 3 k-points, cell with vacuum) on 16 vCPUs (AMD EPYC), summing to 14 min.", "r²SCAN single point (34 atoms, 4 k-points, spin-polarised, cell with vacuum): 54 s on 4 vCPUs (AMD EPYC).", "r²SCAN single point with band energies, 4 runs (spin-polarised): from 23 s (34 atoms, 18 k-points, bands at 1 k-point) to 12 min (170 atoms, 3 k-points, bands at 11 k-points, cell with vacuum) on 16 vCPUs (AMD EPYC), summing to 20 min.", "r²SCAN single point with band energies (34 atoms, 8 k-points, bands at 1 k-point, spin-polarised): 33 s on 4 vCPUs (AMD EPYC).", "HSE06 single point with band energies (34 atoms, 8 k-points, bands at 2 k-points, spin-polarised): 2.0 min on 16 vCPUs (AMD EPYC).", "HSE06 single point, 2 runs (2 k-points, spin-polarised, cell with vacuum): 22 min (68 atoms) and 2.4 h (102 atoms) on 32 vCPUs.", "HSE06 single point (34 atoms, 4 k-points, spin-polarised, cell with vacuum): 22 min on 16 vCPUs (AMD EPYC).", "Together these used 117 vCPU-hours.", "These runs were for 3 cuts of its faces together."]}}